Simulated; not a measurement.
{"formula": "Ca2MgSn3Te6", "space_group": "C2/m", "property": "orbital make-up of the electronic states", "method": {"name": "r²SCAN+rVV10, with Löwdin's projections of the states", "program": "our DFT code", "known_error": "In our tests on 61 crystals, our DFT code and VASP agreed within 0.05 eV on a centre and 1 point on a share nine times in ten, but another choice of orbitals often changes a share by 10 to 60% of itself, and typically moves a centre by 0.1 eV, or by 0.3 for an early metal's d and 0.7 for a metal's p."}, "notes": ["Our DFT code projects the states on free atoms' orbitals, made orthogonal by Löwdin's method, and our own script averages over energy, so counts and shares are approximate.", "A shell's centre is the mean energy of the middle 80% of its filled states, over all its element's atoms, and its marks are the means around their 10% and 90% points. Its count includes its share of the bonds, so a formally empty shell has one too.", "Energies are from the valence-band top, and states are counted down to −17 eV. A shell may have gaps between its marks, so its centre is a mean and needn't be a level. Weight in a distant band can pull a mark far out, and the centre too.", "The shares of the highest filled and the lowest empty state are means over any states that are degenerate with them. Those within 0.3 eV can differ, since a flatter band nearby can outweigh that state.", "The rest of the states lies in shells that aren't named, such as most elements' outer s, or in no orbital, as between the atoms. Most metals' empty p shells aren't projected on, so their neighbours' counts and shares take in part of that weight.", "The empty d shell of Ca is projected on for the shares, and not for the counts.", "The d shell of Ca is wide enough to take in part of the neighbours' states, so its weight in the filled states can be too high.", "These states are calculated without spin–orbit coupling, which would split Sn 5p and Te 5p.", "The remaining notes are on the crystal's structure and ground state.", "Without spin–orbit coupling, a narrow gap in r²SCAN+rVV10 of a compound of Sb, Te, Hg or Tl can be too wide as well as too narrow."], "values": {"filled_shells": {"Sn 5s": {"electrons_per_atom": 1.9, "centre_eV": -6.21, "lower_mark_eV": -9.2, "upper_mark_eV": -1.1}, "Sn 5p": {"electrons_per_atom": 1.8, "centre_eV": null, "lower_mark_eV": null, "upper_mark_eV": -2.2}, "Te 5s": {"electrons_per_atom": 1.8, "centre_eV": -11.41, "lower_mark_eV": -12.0, "upper_mark_eV": -9.3}, "Te 5p": {"electrons_per_atom": 4.9, "centre_eV": -2.78, "lower_mark_eV": -5.1, "upper_mark_eV": -1.3}}, "shares_within_0.3_eV_of_the_valence_band_top_percent": {"Te 5p": 63, "Sn 5s": 24, "Sn 5p": 5, "Ca 3d": 4, "Te 5s": 2, "the rest": 3}, "shares_within_0.3_eV_of_the_conduction_band_bottom_percent": {"Sn 5p": 45, "Te 5p": 11, "Ca 3d": 6, "Te 5s": 4, "Sn 5s": 1, "the rest": 34}, "shares_of_the_highest_filled_state_percent": {"Te 5p": 67, "Sn 5s": 26, "Te 5s": 1, "Sn 5p": 1, "the rest": 4}, "shares_of_the_lowest_empty_state_percent": {"Sn 5p": 41, "Te 5p": 10, "Ca 3d": 8, "Te 5s": 3, "Sn 5s": 1, "the rest": 36}}, "structure": {"cell": {"a": 19.424, "b": 4.456, "c": 8.95, "beta": 103.52}, "sites": [["Ca", "4i", 0.3347, 0, 0.6676], ["Mg", "2a", 0, 0, 0], ["Sn", "2c", 0, 0, 0.5], ["Sn", "4i", 0.3343, 0, 0.164], ["Te", "4i", 0.1578, 0, 0.0803], ["Te", "4i", 0.1671, 0, 0.5829], ["Te", "4i", 0.4977, 0, 0.2364]], "relaxed_in": "r²SCAN+rVV10", "starting_structure": "a calculated one from the Alexandria database"}, "ground_state": {"method": "r²SCAN+rVV10", "program": "our DFT code", "energy_above_hull_meV_per_atom": 62, "magnetic_order": "none"}, "notes_on_the_results": {"notes": ["Part of Sn 5p lies far down, among the s bands, which pull its lower mark down to −11.2 eV, and can pull its centre too, which comes out at −4.31 eV, so neither is given as a value."]}, "run_times": {"this_property": ["Our DFT code, r²SCAN+rVV10 single point with density of states, 2 runs (12 atoms, 196 k-points, 1,183-point k-mesh for the density of states): 73 to 80 s each on 16 vCPUs (AMD EPYC).", "Of these, the runs added for the analysis of the shells (methods run: r²SCAN+rVV10) used 21 vCPU-minutes.", "Of these, the runs added for the analysis of the band edges (methods run: r²SCAN+rVV10) used 19 vCPU-minutes.", "A calculation may also rest on runs that weren't added for it."]}}